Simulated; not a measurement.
{"formula": "La2PH3", "space_group": "P-3m1", "property": "relaxed structure and formation energy", "method": {"name": "r²SCAN", "program": "dft", "known_error": "On compounds other than oxides and halides in our tests, it missed measured formation enthalpies by 0.06 eV per atom and volumes by 1.6% on average. Its competing phases and elements may have used any of our builds. Put on one zero, their energies agreed within 0.13 meV per atom in nine of ten, but about one magnetic run in fifty ended in another state."}, "notes": ["A learned potential took the relaxation's first steps, and DFT finished it. No distortion of lower symmetry was looked for, except any that an order of spins or orbitals brings, so the crystal may be unstable against one.", "The hull is built from a list of measured and predicted phases of these elements, in the same method. Most of those were relaxed by a learned potential and then loosely by DFT, which in a few left the potential's cell as it was.", "The formation energy leaves out zero-point energy, which matters with so much hydrogen.", "A label such as H1 counts that element's sites, in the structure's order.", "The formation energy is relative to double hcp La, black P (measured enthalpies usually start from red P or else from white P, which lies higher) and H₂ molecules.", "Our list of phases has no other structure of this formula, so none was compared.", "The gap in r²SCAN is typically 20 to 30% too narrow, by our tests."], "structure": {"cell": {"a": 4.114, "c": 6.699}, "sites": [["La", "2d", "1/3", "2/3", 0.2713], ["P", "1a", 0, 0, 0], ["H", "1b", 0, 0, 0.5], ["H", "2d", "1/3", "2/3", 0.6382]], "relaxed_in": "r²SCAN", "before_relaxation": {"source": "a guess, made by putting other elements into another crystal's structure, and relaxing or resizing it with learned potentials", "space_group": "P-3m1", "cell": {"a": 4.105, "c": 6.699}, "sites": [["La", "2d", "1/3", "2/3", 0.2677], ["P", "1a", 0, 0, 0], ["H", "1b", 0, 0, 0.5], ["H", "2d", "1/3", "2/3", 0.6349]]}}, "values": {"formation_energy_eV_per_atom": -1.099, "energy_above_hull_meV_per_atom": 0, "cohesive_energy_eV_per_atom": 4.14, "band_gap_eV": 1.31, "gap_is_direct": false, "least_direct_gap_eV": 1.68, "density_g_per_cm3": 5.27, "volume_Å3_per_atom": 16.36, "magnetic_order": "none", "dimensions_of_bonding": 3, "is_polar": false, "nearest_neighbours_Å": {"La–H": 2.45, "H–H": 2.55, "La–P": 2.99}, "neighbours": {"La": "7 H (3 at 2.45, 1 at 2.46 and 3 at 2.83 Å) and 3 P at 2.99 Å", "P": "6 La at 2.99 Å", "H1": "6 H at 2.55 Å and 6 La at 2.83 Å", "H2": "4 La (3 at 2.45 and 1 at 2.46 Å)"}, "shortest_distances_of_other_pairs_Å": {"La–La": 3.88}, "lowest_mixture_of_other_formulas": [{"formula": "LaH3", "space_group": "P6_3cm", "share_of_atoms": 0.667, "formation_energy_eV_per_atom": -0.683, "structure_is_by_analogy": true}, {"formula": "LaP", "space_group": "Fm-3m", "share_of_atoms": 0.333, "formation_energy_eV_per_atom": -1.823, "structure_is_from": "the Materials Project"}], "energy_above_that_mixture_meV_per_atom": -36}, "notes_on_the_results": {"notes": ["Through its 3 P and 7 H, La shares faces with 9 La, edges with 3 La, and corners with 6 La.", "The relaxed crystal is itself among the listed phases, one built by analogy with a form of Ce₂PH₃.", "No moments survive from a start with parallel spins.", "The band gap is indirect, from a point near k = (0.1, 0, 0) to L. The least direct gap lies at L. Here k is in the reciprocal axes of the conventional cell."]}, "run_times": {"relaxation_and_ground_state": ["The learned potential PET-MAD, first guess at the structure, which DFT may not use (6 atoms): 11 s on 4 vCPUs (AMD EPYC).", "r²SCAN single point, 2 runs (6 atoms): 5 s (144 k-points, spin-polarised) and 5 s (450 k-points) on 4 vCPUs.", "r²SCAN relaxation (6 atoms, 144 k-points, 6 steps): 8 s on 4 vCPUs (AMD EPYC).", "r²SCAN single point with band energies, 2 runs (6 atoms, 144 k-points): 5 s (bands at 27 k-points) and 6 s (bands at 84 k-points) on 4 vCPUs (AMD EPYC).", "Together these used 2.7 vCPU-minutes."]}}